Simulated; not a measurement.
{"formula": "K4CdBi2", "space_group": "C222_1", "property": "electric field gradients and quadrupole couplings", "method": {"name": "r²SCAN+rVV10", "program": "dft", "known_error": "In our tests on 74 crystals, 83 quadrupole couplings of various elements lay typically 10% from the measured ones, and within 25% four times in five, though small ones can be far off."}, "notes": ["The gradients are for atoms at rest. Vzz is the tensor's principal value of largest size. A coupling is the size of eQVzz/h, for the isotope's tabulated quadrupole moment Q (Stone, IAEA, INDC(NDS)-0833, 2021, and for Bi arXiv:2503.19488). A site's number counts its element's sites in the structure's order. The gradients are calculated with harder PAW data than usual, which can change the gradients at elements other than Bi by about a tenth.", "Spin–orbit coupling is left out, which can move the gradients at and beside Bi. In our tests it moved some heavy elements' by next to nothing, and Bi's in Bi₂Se₃ by over half.", "The remaining notes are on the crystal's structure and ground state.", "The ground state's two gaps alone don't show whether spin–orbit coupling has inverted the bands.", "Without spin–orbit coupling, the gap in r²SCAN+rVV10 of a compound of Pb, Bi or Po can be far wider than the real one, as it is in PbTe and Bi₂Te₃.", "With spin–orbit coupling a gap in r²SCAN+rVV10 is usually too narrow, unless the bands are inverted, so it needn't be nearer the real one than the gap without."], "caution": "Some of these results are doubtful; see the notes after them.", "values": {"sites": {"K1": {"Vzz_1e21_V_per_m2": -0.77, "asymmetry": 0.82, "isotope": "39K", "quadrupole_coupling_size_MHz": 1.13, "highest_NQR_line_MHz": 0.624}, "K2": {"Vzz_1e21_V_per_m2": 1.15, "asymmetry": 0.57, "isotope": "39K", "quadrupole_coupling_size_MHz": 1.67, "highest_NQR_line_MHz": 0.88}, "K3": {"Vzz_1e21_V_per_m2": 1.82, "asymmetry": 0.08, "isotope": "39K", "quadrupole_coupling_size_MHz": 2.66, "highest_NQR_line_MHz": 1.33}, "Cd": {"Vzz_1e21_V_per_m2": -26.9, "asymmetry": 0.01}, "Bi": {"Vzz_1e21_V_per_m2": 37.6, "asymmetry": 0.17, "Vzz_axis": "towards a neighbouring Cd", "isotope": "209Bi", "quadrupole_coupling_size_MHz": 384, "highest_NQR_line_MHz": 63.9}}}, "structure": {"cell": {"a": 6.322, "b": 10.507, "c": 17.545}, "sites": [["K", "4a", 0.1368, 0, 0], ["K", "4b", 0, 0.9959, 0.25], ["K", "8c", 0.1233, 0.3366, 0.8984], ["Cd", "4b", 0, 0.3366, 0.25], ["Bi", "8c", 0.136, 0.3238, 0.103]], "relaxed_in": "r²SCAN+rVV10", "starting_structure": "a guess, made by putting other elements into another crystal's structure, and relaxing or resizing it with learned potentials"}, "ground_state": {"method": "r²SCAN+rVV10", "program": "dft", "energy_above_hull_meV_per_atom": 8, "magnetic_order": "none"}, "notes_on_the_results": {"notes": ["By Löwdin's projections, Bi's p orbital along the axis of Vzz holds 1.36 electrons, and the two across it 1.61 each on average. These counts move charge from anions to cations, so they compare only between sites with like neighbours, and to about 0.03 electron. In our tests such counts followed large changes of a gradient, but not always those of about 10%.", "Where the asymmetry is near 1, Vzz's sign and axis say little."]}, "run_times": {"this_property": ["r²SCAN+rVV10 single point with electric field gradients (14 atoms, 72 k-points, 800 eV cutoff): 1.9 min on 4 vCPUs (Intel Xeon).", "r²SCAN+rVV10 single point (14 atoms, 72 k-points): 51 s on 4 vCPUs (Intel Xeon).", "Together these used 11 vCPU-minutes."]}}